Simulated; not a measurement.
{"formula": "ScZrTi", "space_group": "P-3m1", "property": "orbital make-up of the electronic states", "method": {"name": "r²SCAN, with Löwdin's projections of the states", "program": "our DFT code", "known_error": "In our tests on 61 crystals, our DFT code and VASP agreed within 0.05 eV on a centre and 1 point on a share nine times in ten, but another choice of orbitals often changes a share by 10 to 60% of itself, and typically moves a centre by 0.1 eV, or by 0.3 for an early metal's d and 0.7 for a metal's p."}, "notes": ["Our DFT code projects the states on free atoms' orbitals, made orthogonal by Löwdin's method, and our own script averages over energy, so counts and shares are approximate.", "A shell's centre is the mean energy of the middle 80% of its filled states, over all its element's atoms, and its marks are the means around their 10% and 90% points. Its count includes its share of the bonds, so a formally empty shell has one too.", "Energies are from the Fermi level, and states are counted down to −17 eV. A shell may have gaps between its marks, so its centre is a mean and needn't be a level. Weight in a distant band can pull a mark far out, and the centre too.", "Densities of states are of both spins, and are converged to about 5%, except beside narrow peaks and in dips. Those at the Fermi level are averaged over about 0.1 eV, so beside a steep edge they take in its tail.", "The rest of the states lies in shells that aren't named, such as most elements' outer s, or in no orbital, as between the atoms. Most metals' empty p shells aren't projected on, so their neighbours' counts and shares take in part of that weight.", "The d shell of Sc is wide enough to take in part of the neighbours' states, so its weight in the filled states and at the Fermi level can be too high.", "The remaining notes are on the crystal's structure and ground state.", "r²SCAN can give a metal moments that are too large, or that the real one lacks, and can choose the wrong order."], "caution": "The crystal's structure or ground state is in some doubt; see the notes after the results.", "structure": {"cell": {"a": 3.165, "c": 15.057}, "sites": [["Sc", "2d", "1/3", "2/3", 0.0907], ["Zr", "2d", "1/3", "2/3", 0.7314], ["Ti", "2d", "1/3", "2/3", 0.4276]], "relaxed_in": "r²SCAN", "starting_structure": "a calculated one from the Alexandria database"}, "values": {"filled_shells": {"Sc 3d": {"electrons_per_atom": 1.9, "centre_eV": -1.07, "lower_mark_eV": -2.3, "upper_mark_eV": -0.3}, "Zr 4d": {"electrons_per_atom": 3.2, "centre_eV": -1.48, "lower_mark_eV": -2.6, "upper_mark_eV": -0.4}, "Ti 3d": {"electrons_per_atom": 2.9, "centre_eV": -1.3, "lower_mark_eV": -2.5, "upper_mark_eV": -0.4}}, "states_at_the_fermi_level_per_eV_per_atom": 0.82, "mean_states_per_eV_per_atom_in_ranges_from_the_fermi_level": {"−1.5 to 0 eV": 1.17, "−0.3 to 0 eV": 0.74, "0 to 0.3 eV": 1.22, "0 to 1.5 eV": 1.77}, "shares_at_the_fermi_level_percent": {"Ti 3d": 32, "Zr 4d": 32, "Sc 3d": 27, "the rest": 8}, "states_at_the_fermi_level_per_eV_per_atom_of_its_element": {"Sc 3d": 0.66, "Zr 4d": 0.79, "Ti 3d": 0.79}}, "ground_state": {"method": "r²SCAN", "program": "our DFT code", "energy_above_hull_meV_per_atom": 83, "magnetic_order": "ferromagnetic", "kind_of_order_is_decided_in_this_method": false}, "notes_on_the_results": {"notes": ["Within 1.5 eV of the Fermi level the density of states, per eV and atom and averaged over about 0.1 eV, is highest (2.15) at +0.75 eV. Within 1.5 eV of the Fermi level it is lowest (0.74) at −0.10 eV.", "The remaining notes are on the crystal's structure and ground state.", "The magnetic order is undecided, since the lowest states are too close to rank with confidence."]}, "run_times": {"this_property": ["Our DFT code, r²SCAN single point with density of states (6 atoms, 507 k-points, 2,880-point k-mesh for the density of states, spin-polarised): 24 s on 16 vCPUs (AMD EPYC)."]}}